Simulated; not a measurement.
{"formula": "Mn3Co4Sb", "space_group": "I4/mmm", "property": "electric field gradients and quadrupole couplings", "method": {"name": "r²SCAN", "program": "dft", "known_error": "In our tests on 74 crystals, none a known magnet or with a U, 83 quadrupole couplings lay typically 10% from the measured ones, but small ones can be far off, and in four salts with nearly degenerate d orbitals Fe's Mössbauer splittings were mostly 1.6 to 3 times too large."}, "notes": ["The gradients are for atoms at rest. Vzz is the tensor's principal value of largest size. A coupling is the size of eQVzz/h, for the isotope's tabulated quadrupole moment Q (Stone, IAEA, INDC(NDS)-0833, 2021). A site's number counts its element's sites in the structure's order.", "Spin–orbit coupling is left out, which can move the gradients at and beside Sb. In our tests it moved some heavy elements' by next to nothing, and Bi's in Bi₂Se₃ by over half.", "The gradients are those of the magnetic state, whose order, uneven filling of the orbitals or slight distortion can give a site a gradient or an asymmetry that the structure's symmetry forbids. Where it makes a site's atoms differ, the largest is given. An NQR line leaves out the hyperfine field of that order, which would split it.", "The remaining notes are on the crystal's structure and ground state.", "r²SCAN puts the magnetic metals Cr, Fe and Co too low in energy beside many of their compounds, so one that has been made can seem unstable, most of all where that element is among its competing phases.", "r²SCAN can give a metal moments that are too large, or that the real one lacks, and can choose the wrong order.", "r²SCAN's large moments on Mn made several metals' volumes over 5% too large in our tests."], "caution": "Some of these results are doubtful; see the notes after them.", "structure": {"cell": {"a": 4.117, "c": 11.693}, "sites": [["Mn", "2a", 0, 0, 0], ["Mn", "4e", 0, 0, 0.2494], ["Co", "8g", 0, 0.5, 0.1297], ["Sb", "2b", 0, 0, 0.5]], "relaxed_in": "r²SCAN", "starting_structure": "a guess, made by putting other elements into another crystal's structure, and relaxing or resizing it with learned potentials"}, "values": {"sites": {"Mn1": {"Vzz_1e21_V_per_m2": -4.07, "asymmetry": 0.0, "isotope": "55Mn", "quadrupole_coupling_size_MHz": 32.5, "highest_NQR_line_MHz": 9.74}, "Mn2": {"Vzz_1e21_V_per_m2": 1.93, "asymmetry": 0.0, "isotope": "55Mn", "quadrupole_coupling_size_MHz": 15.4, "highest_NQR_line_MHz": 4.62}, "Co": {"Vzz_1e21_V_per_m2": -1.18, "asymmetry": 0.59, "isotope": "59Co", "quadrupole_coupling_size_MHz": 12.0, "highest_NQR_line_MHz": 2.48}, "Sb": {"Vzz_1e21_V_per_m2": 1.25, "asymmetry": 0.0, "Vzz_axis": "along c", "isotope": "121Sb", "quadrupole_coupling_size_MHz": 16.4, "highest_NQR_line_MHz": 4.93}}}, "ground_state": {"method": "r²SCAN", "program": "dft", "energy_above_hull_meV_per_atom": 18, "magnetic_order": "ferromagnetic"}, "notes_on_the_results": {"notes": ["By Löwdin's projections, Sb's p orbital along the axis of Vzz holds 1.23 electrons, and the two across it 1.27 each on average. These counts move charge from anions to cations, so they compare only between sites with like neighbours, and to about 0.03 electron. In our tests an imbalance of under 0.2 electron followed the gradient poorly.", "At Mn1, Mn2 and Co, a coarser mesh of k-points may change the gradient by up to a quarter, or by 0.04 × 10²¹ V/m² where it is small."]}, "run_times": {"this_property": ["r²SCAN single point with electric field gradients, 2 runs (8 atoms, spin-polarised): 33 s (1,944 k-points) and 58 s (4,000 k-points) on 16 vCPUs (AMD EPYC).", "r²SCAN single point (8 atoms, 864 k-points, spin-polarised): 75 s on 4 vCPUs (AMD EPYC).", "Together these used 29 vCPU-minutes."]}}